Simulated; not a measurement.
{"material": "amorphous As₄₀Te₅₀Se₁₀", "nominal_atomic_percent": {"As": 40.0, "Se": 10.0, "Te": 50.0}, "how_its_cells_were_made": "A learned potential (a NEP) cooled 6 melts of about 100 atoms (starting temperature 1200 K) at 0.7 K/ps, under 0.3 GPa, and another, PET-MAD, annealed them. VASP, in r²SCAN+rVV10 without spin, then relaxed each glass's atoms and volume at 0 K. The melts were cooled under a load, which was chosen to bring six trial glasses near their measured densities. So fast a quench leaves more disorder than a real glass has, and the composition may really crystallise or unmix.", "cell": "Number 1 of 6. One cell's values scatter about the glass's.", "atoms_in_the_cell": {"As": 40, "Se": 10, "Te": 50}, "structure": {"method": "A learned potential's quench, last relaxed in r²SCAN+rVV10 by our DFT code.", "cubic_cell_side_angstrom": 14.801, "positions_angstrom": {"As": [[1.32, 7.28, 14.28], [3.78, 4.87, 2.79], [14.24, 14.14, 11.52], [11.05, 2.91, 5.83], [14.46, 12.02, 6.16], [1.93, 3.52, 1.8], [10.6, 5.42, 8.26], [10.62, 14.37, 12.69], [13.17, 8.37, 0.9], [5.18, 3.72, 6.01], [7.24, 0.61, 12.56], [2.89, 8.86, 12.95], [8.87, 7.26, 8.23], [13.04, 2.09, 2.28], [2.38, 3.4, 14.16], [10.79, 8.5, 6.19], [0.49, 7.77, 6.92], [9.97, 12.99, 9.11], [11.06, 1.2, 14.54], [2.26, 12.82, 1.22], [12.14, 6.44, 6.58], [12.24, 11.99, 5.05], [8.28, 7.01, 4.33], [4.92, 14.51, 12.31], [4.58, 0.48, 9.96], [3.61, 2.1, 4.93], [6.41, 7.93, 11.73], [2.19, 3.04, 8.42], [14.48, 10.13, 2.19], [6.78, 11.77, 7.0], [5.1, 0.23, 4.2], [1.99, 11.89, 3.48], [7.1, 1.43, 0.12], [6.48, 0.21, 6.37], [12.05, 6.22, 10.07], [0.4, 13.62, 4.36], [5.1, 9.25, 4.59], [13.3, 12.37, 10.08], [9.26, 12.05, 6.88], [4.03, 11.22, 10.6]], "Se": [[4.11, 7.26, 11.55], [14.48, 2.99, 4.04], [13.13, 13.2, 3.17], [7.24, 2.49, 6.32], [4.42, 3.91, 8.33], [6.14, 7.51, 3.29], [7.5, 6.15, 6.47], [14.05, 8.39, 13.47], [9.13, 12.85, 13.92], [11.35, 5.05, 4.77]], "Te": [[12.85, 13.29, 13.61], [12.81, 2.68, 13.12], [3.8, 12.88, 5.13], [0.38, 6.25, 3.27], [9.79, 7.69, 12.86], [6.07, 12.22, 11.84], [9.54, 2.44, 10.31], [4.11, 6.1, 0.48], [1.02, 6.79, 9.31], [9.15, 3.05, 14.56], [0.96, 5.18, 12.77], [2.37, 0.89, 6.92], [10.88, 9.04, 10.29], [3.69, 13.08, 8.77], [2.9, 1.07, 1.56], [8.2, 0.04, 9.33], [5.76, 3.22, 2.79], [7.09, 6.13, 9.91], [8.28, 5.02, 2.5], [4.61, 9.33, 0.16], [1.6, 8.79, 3.35], [11.37, 10.21, 0.24], [12.28, 9.82, 7.93], [10.73, 1.78, 3.51], [8.83, 11.02, 10.51], [14.08, 4.64, 9.42], [12.66, 1.21, 10.54], [6.64, 9.73, 8.69], [9.09, 9.01, 1.31], [10.68, 5.08, 12.02], [8.41, 14.18, 1.18], [1.65, 5.76, 5.7], [4.75, 8.07, 7.0], [4.63, 12.07, 0.46], [13.83, 13.83, 7.92], [0.44, 10.73, 10.61], [13.54, 2.02, 6.16], [10.57, 6.54, 1.58], [2.39, 1.72, 10.72], [7.31, 6.53, 13.89], [8.86, 14.21, 5.46], [0.76, 1.27, 14.45], [12.31, 9.43, 4.23], [12.8, 4.34, 0.94], [0.83, 11.02, 14.74], [2.14, 12.36, 12.11], [2.45, 9.56, 7.45], [6.92, 2.86, 11.28], [5.45, 4.28, 13.66], [7.38, 10.44, 4.83]]}}, "density": {"method": "The volume that VASP's r²SCAN+rVV10 gave after the learned potential's quench.", "known_error": "It was about 4% under the measured density in 32 chalcogenide glasses and films.", "g_per_cm3": 5.21}, "thermal_conductivity": {"method": "Calculated by the harmonic theory of Allen and Feldman, in r²SCAN+rVV10 without spin, by our plane-wave PAW DFT code. That relaxed the cell's atoms again at its volume, to 0.003 eV/Å, and found its force constants by perturbation theory, at 300 eV and Γ. They were interpolated to 4×4×4 wavevectors. The long-ranged forces of the Born charges are left out in this cell, where the filled and empty levels at that k-point, which may be a defect's, lie within 0.5 eV, and the levels there are smeared by 0.05 eV. A mode's diffusivity sums its couplings to the others by the heat flux, and we gave that sum's delta function a Gaussian's standard deviation of 0.31 meV, which is four spacings of the lower half of the modes. The modes have Bose–Einstein statistics, and the structure is frozen at every temperature. Anharmonicity, the long free paths of sound waves, any electrons' heat and a film's interfaces are left out.", "known_error": "It usually reads low, and it failed its check on changes. For about 35 chalcogenide glasses and films at room temperature, it gave a median of about 0.75 of the measured value, and 0.6 to 1.15 for eight in ten. Most bulk selenides read about 0.7, as did Ge₂Sb₂Te₅, the best-measured film, while one laboratory's films and two Te-rich glasses mostly read high. It followed the changes among bulk Ge–Ga–Se glasses, but among like tellurides it did worse than assuming none. Other temperatures are unchecked, and many such glasses soften or crystallise below 600 K.", "at_300_k_w_per_m_k": 0.128, "along_x_y_and_z_at_300_k_w_per_m_k": [0.121, 0.129, 0.135], "by_temperature_w_per_m_k": {"100 K": 0.12, "150 K": 0.125, "200 K": 0.127, "250 K": 0.128, "300 K": 0.128, "400 K": 0.129, "500 K": 0.129, "600 K": 0.129}}, "run_times": ["r²SCAN+rVV10 relaxation, perturbation theory and Allen–Feldman sums in our DFT code (100 atoms): 2,845 s on 16 vCPUs (AMD EPYC)."]}